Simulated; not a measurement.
{"subject": "A step of wet etching: the Si–Si bond of SiHF₂–SiH₃, attacked in water by HF₂⁻ with NH₄⁺, with 3 further water molecules", "context": "The cluster is a free molecule that stands for one site of silicon, with no lattice to hold it. The etchant is met in buffered HF. Clusters and etchants are crossed systematically, so this needn't be a workable etch, and one step's rate isn't a film's etch rate.", "cluster_smiles": "F[SiH:1](F)[SiH3:2]", "etchant_smiles": "[F-:3].F.[NH4+]", "numbered_atoms": "1 is the centre, 2 leaves it, and 3 or an atom like it attacks. Protons on N, O, S and halogens are free to move, so the names are of the starting forms.", "total_charge": 0, "method": {"search": "A learned potential (OrbMol-v2), with a correction for the solvent that we fitted to DFT, searched at random for the complexes, intermediates and saddles, with protons passing directly or by way of the other molecules. It kept only paths on which the named etchant breaks the named bond, though a water may bind the centre too, and which leave the cluster's other bonds whole. So an attack by another of the molecules, on another bond or on a capping group may be faster. Most of that search ran on a quicker network that we taught to copy the potential, which then refined the lowest. All structures are closed shells, so no path by way of radicals, or of the solid's own electrons and holes, was searched.", "structures_and_vibrations": "B3LYP-D4 in PySCF, in a C-PCM continuum of water with SMD's radii (but at least 2 Å for metals), then converged the lowest candidates, followed each saddle downhill to both its ends by relaxations in short steps, and gave the vibrations, by differences of its forces. Its basis is def2-SVP on H to F, and def2-TZVP on heavier atoms without the main groups' f functions, with diffuse functions on N, chalcogens and halogens. Every structure, vibration and energy here is from DFT or beyond. ", "energies": "Final energies are single points by PySCF, in the def2-TZVPD basis with density fitting, in SMD's continuum of water at 25 °C, with SMD18's radii for Br and I and at least 2 Å for each metal. Elements past Kr have def2's scalar-relativistic core potentials, and there is no other relativity, no spin–orbit coupling and no counterpoise correction. The second continuum is C-PCM, with 1.2 times the van der Waals radii (1.32 Å for H, and at least 2.4 Å for metals) and no surface tensions. The values in a vacuum are on the same structures. There most ions with two or more negative charges don't bind their last electrons, which only the basis holds in. CCSD(T) is a composite estimate of its basis limit in a vacuum, with ωB97M-V's solvation energy added: Hartree–Fock in quadruple zeta, MP2's correlation extrapolated from triple and quadruple zeta (both by PySCF), and Psi4's DLPNO-CCSD(T) less its local MP2 in triple zeta, with its normal cut-offs, but for a tight one on pairs and looser ones on triples. The bases are jun-cc-pV(n+d)Z for H, B to F and Al to Cl, cc-pwCVnZ for the d block, and aug-cc-pwCVnZ less its highest diffuse shell for the heavier p block, with core potentials from Cu on. The d block's outer cores and the heavier p block's d shells are correlated, and other cores are frozen. On 14 small reactions of ours, the local approximation was 0.014 eV (0.6% of their mean size) from canonical CCSD(T) on average, and at most 0.04 eV (3%), and bound every complex a little too weakly.", "charges_and_bond_orders": "Charges, Wiberg's bond orders (both in intrinsic atomic orbitals) and frontier levels are ωB97M-V's in SMD. Atoms are numbered by their lines in that point's own structure, and angles are in degrees.", "free_energies": "A free energy adds to each method's energy the zero-point and thermal terms of a rigid rotor and harmonic oscillator, with Grimme's free-rotor entropy for soft modes, at 1 mol/L. Each state is the lowest arrangement that was found for it, with no symmetry number or entropy of conformers, so values are for one bond. Changes of conformer and of hydrogen bonds, the moves of protons away from an intermediate's centre or within the reactants' and products' complexes, and a metal's uptake of water are all taken to be fast.", "barriers_and_rates": "The barrier is the largest rise in free energy along the path, from the separate reactants, their complex, or any intermediate that is reached before that rise's top. B3LYP-D4, with estimated thermal terms, judges which minima off the path are so reached. But where such a minimum seemed deep enough to raise the barrier, and its way in lay within about 30 kJ/mol of that top, ωB97M-V at 25 °C settles it for all methods. Every method's barrier is along the path that is lowest by ωB97M-V, which needn't be its own lowest. Rates are Eyring's, with no tunnelling or recrossing. The continuum is that of pure water at 25 °C at every temperature, which is a rough stand-in for a hot or concentrated bath, and its own entropy is counted in the energy. Bringing molecules together costs a gas's entropy here, so a barrier from the separate reactants probably grows too fast with temperature, by roughly 15 kJ/mol in 100 K, and these rates give no reliable activation energy."}, "known_errors": "These calculations missed their check against measurements, in every method. On 31 measured rates of molecules in water, ωB97M-V's barriers are 13 kJ/mol (17%) off on average, which is over a hundredfold in rate. It orders 49 of 53 clearly different pairs of molecules' rates rightly, but its differences are about as far off as the measured ones are large. Against 19 etch rates of Si, Ge and their compounds, each taken as one site's barrier, it's 27 kJ/mol (30%) off, and orders only 16 of 21 clear pairs rightly, so it doesn't predict selectivities. Its 22 activation energies are 30 kJ/mol (51%) too low on average. No molecule tested an oxidation, fluoride's attack on Si, or any bond of Si or Ge but Si–O, and nothing tested HfO₂, ZrO₂, a low-k film or any III–V compound but AlN. For Si–Si and Si–H bonds, ωB97M-V's barriers are 4 kJ/mol (5%) off on average against five etch rates of silicon, in baths with no oxidant. In our own tests, three new searches in place of the one, with an earlier and less thorough way of following them up, moved 102 barriers by 4 kJ/mol (6%) on average, 13 of them by over 10, and by at most 26. Converging and vibrating the structures again in a triple-zeta basis on every atom moved 21 smaller cases' barriers by 1.2 kJ/mol (1.4%) on average, and by at most 4. The forces leave out the grid's response. Adding it, on a finer grid, moved 34 structures' free energies by 0.3 kJ/mol on average (0.4% of a typical barrier), and by at most 3.", "separate_reactants": {"about": "The zero of every level is the cluster alone at 1 mol/L, and the etchant together with its waters at 1 mol/L, each in the continuum. That leaves out the coming together of HF₂⁻ and NH₄⁺ from a dilute bath, whose free energy is +11 kJ/mol by ωB97M-V at 1 mol/L, from three waters round each.", "cluster": {"centre": "Si2", "centre's_charge": 1.35, "centre's_neighbours": [{"atoms": "Si2–Si4", "group": "SiH₃, which leaves", "length_ang": 2.346, "bond_order": 0.95, "charge": 0.35}, {"atoms": "Si2–F1", "group": "F", "length_ang": 1.621, "bond_order": 0.63, "charge": -0.59, "hydrogen_bonds_accepted": 0, "angle_from_the_leaving_atom": 110}, {"atoms": "Si2–F3", "group": "F", "length_ang": 1.621, "bond_order": 0.63, "charge": -0.59, "hydrogen_bonds_accepted": 0, "angle_from_the_leaving_atom": 109}, {"atoms": "Si2–H5", "group": "H", "length_ang": 1.476, "bond_order": 0.89, "charge": -0.18, "angle_from_the_leaving_atom": 119}], "highest_filled_eV": -10.514, "lowest_empty_eV": 1.002}, "etchant_with_its_waters": {"molecules": "HF₂⁻ + NH₄⁺ + 3 H₂O", "highest_filled_eV": -11.541}}, "mechanism": "associative: the centre takes a new group, and the bond breaks afterwards", "lowest_path_found": [{"point": "the reactants' complex", "molecules": "Si₂H₄F₂ + HF₂⁻ + NH₄⁺ + 3 H₂O", "free_energy_at_25_C_kJ_per_mol": {"ωB97M-V": 21.6, "PBE0-D3(BJ)": 26.9, "r²SCAN-D4": 22.2, "LC-ωPBE-D3(BJ)": 24.1, "CCSD(T)": 28.2, "ωB97M-V in C-PCM": 22.8}, "energy_without_thermal_terms_by_ωB97M-V_kJ_per_mol": -34.1, "centre": "Si2", "centre's_charge": 1.31, "centre's_neighbours": [{"atoms": "Si2–Si4", "group": "SiH₃, which leaves", "length_ang": 2.337, "bond_order": 0.95, "charge": 0.36}, {"atoms": "Si2–F1", "group": "F", "length_ang": 1.636, "bond_order": 0.6, "charge": -0.6, "hydrogen_bonds_accepted": 0, "angle_from_the_leaving_atom": 108}, {"atoms": "Si2–F3", "group": "F", "length_ang": 1.634, "bond_order": 0.6, "charge": -0.6, "hydrogen_bonds_accepted": 0, "angle_from_the_leaving_atom": 109}, {"atoms": "Si2–H11", "group": "H", "length_ang": 1.466, "bond_order": 0.88, "charge": -0.18, "angle_from_the_leaving_atom": 124}]}, {"point": "saddle 1", "what": "Between the two ends of its descents, Si2–F5 forms.", "unstable_mode_per_cm": "57i", "that_mode_mostly_changes": ["Si2–F5"], "free_energy_at_25_C_kJ_per_mol": {"ωB97M-V": 22.3, "PBE0-D3(BJ)": 30.5, "r²SCAN-D4": 26.5, "LC-ωPBE-D3(BJ)": 25.7, "CCSD(T)": 27.5, "ωB97M-V in C-PCM": 26.0}, "energy_without_thermal_terms_by_ωB97M-V_kJ_per_mol": -33.7, "centre": "Si2", "centre's_charge": 1.32, "centre's_neighbours": [{"atoms": "Si2–Si4", "group": "SiH₃, which leaves", "length_ang": 2.338, "bond_order": 0.95, "charge": 0.33}, {"atoms": "Si2–F1", "group": "F", "length_ang": 1.662, "bond_order": 0.56, "charge": -0.62, "hydrogen_bonds_accepted": 0, "angle_from_the_leaving_atom": 101}, {"atoms": "Si2–F3", "group": "F", "length_ang": 1.633, "bond_order": 0.61, "charge": -0.59, "hydrogen_bonds_accepted": 0, "angle_from_the_leaving_atom": 113}, {"atoms": "Si2–F5", "group": "F", "length_ang": 2.244, "bond_order": 0.18, "charge": -0.6, "hydrogen_bonds_accepted": 3, "angle_from_the_leaving_atom": 80}, {"atoms": "Si2–H11", "group": "H", "length_ang": 1.468, "bond_order": 0.88, "charge": -0.19, "angle_from_the_leaving_atom": 128}]}, {"point": "intermediate 1", "what": "an adduct", "molecules": "Si₂H₄F₃⁻ + HF + NH₄⁺ + 3 H₂O", "free_energy_at_25_C_kJ_per_mol": {"ωB97M-V": -2.2, "PBE0-D3(BJ)": -0.7, "r²SCAN-D4": -4.7, "LC-ωPBE-D3(BJ)": -1.5, "CCSD(T)": 4.8, "ωB97M-V in C-PCM": 1.9}, "energy_without_thermal_terms_by_ωB97M-V_kJ_per_mol": -61.2, "centre": "Si2", "centre's_charge": 1.34, "centre's_neighbours": [{"atoms": "Si2–Si4", "group": "SiH₃, which leaves", "length_ang": 2.352, "bond_order": 0.92, "charge": 0.28}, {"atoms": "Si2–F1", "group": "F", "length_ang": 1.774, "bond_order": 0.43, "charge": -0.64, "hydrogen_bonds_accepted": 1, "angle_from_the_leaving_atom": 88}, {"atoms": "Si2–F3", "group": "F", "length_ang": 1.668, "bond_order": 0.56, "charge": -0.58, "hydrogen_bonds_accepted": 1, "angle_from_the_leaving_atom": 117}, {"atoms": "Si2–F5", "group": "F", "length_ang": 1.752, "bond_order": 0.45, "charge": -0.63, "hydrogen_bonds_accepted": 1, "angle_from_the_leaving_atom": 94}, {"atoms": "Si2–H11", "group": "H", "length_ang": 1.479, "bond_order": 0.87, "charge": -0.21, "angle_from_the_leaving_atom": 128}]}, {"point": "saddle 2", "what": "Between the two ends of its descents, Si2–F6 forms and H24 moves from F6 to O8.", "unstable_mode_per_cm": "94i", "that_mode_mostly_changes": ["Si2–F6"], "free_energy_at_25_C_kJ_per_mol": {"ωB97M-V": 31.1, "PBE0-D3(BJ)": 40.4, "r²SCAN-D4": 29.6, "LC-ωPBE-D3(BJ)": 36.5, "CCSD(T)": 50.7}, "energy_without_thermal_terms_by_ωB97M-V_kJ_per_mol": -35.3, "centre": "Si2", "centre's_charge": 1.38, "centre's_neighbours": [{"atoms": "Si2–Si4", "group": "SiH₃, which leaves", "length_ang": 2.368, "bond_order": 0.87, "charge": 0.25}, {"atoms": "Si2–F1", "group": "F", "length_ang": 1.736, "bond_order": 0.46, "charge": -0.67, "hydrogen_bonds_accepted": 0, "angle_from_the_leaving_atom": 91}, {"atoms": "Si2–F3", "group": "F", "length_ang": 1.692, "bond_order": 0.51, "charge": -0.65, "hydrogen_bonds_accepted": 0, "angle_from_the_leaving_atom": 100}, {"atoms": "Si2–F5", "group": "F", "length_ang": 1.797, "bond_order": 0.41, "charge": -0.64, "hydrogen_bonds_accepted": 1, "angle_from_the_leaving_atom": 89}, {"atoms": "Si2–F6", "group": "F", "length_ang": 2.244, "bond_order": 0.18, "charge": -0.62, "hydrogen_bonds_accepted": 2, "angle_from_the_leaving_atom": 81}, {"atoms": "Si2–H11", "group": "H", "length_ang": 1.484, "bond_order": 0.82, "charge": -0.26, "angle_from_the_leaving_atom": 160}], "other_changing_bonds": [{"atoms": "F6–H24", "length_ang": 1.376, "bond_order": 0.23}, {"atoms": "O8–H24", "length_ang": 1.054, "bond_order": 0.6}]}, {"point": "intermediate 2", "what": "an adduct", "molecules": "Si₂H₄F₄²⁻ + NH₄⁺ + H₃O⁺ + 2 H₂O", "free_energy_at_25_C_kJ_per_mol": {"ωB97M-V": 23.6, "PBE0-D3(BJ)": 34.9, "r²SCAN-D4": 22.1, "LC-ωPBE-D3(BJ)": 30.1, "CCSD(T)": 42.9, "ωB97M-V in C-PCM": 41.7}, "energy_without_thermal_terms_by_ωB97M-V_kJ_per_mol": -44.3, "centre": "Si2", "centre's_charge": 1.4, "centre's_neighbours": [{"atoms": "Si2–Si4", "group": "SiH₃, which leaves", "length_ang": 2.388, "bond_order": 0.82, "charge": 0.21}, {"atoms": "Si2–F1", "group": "F", "length_ang": 1.853, "bond_order": 0.37, "charge": -0.62, "hydrogen_bonds_accepted": 1, "angle_from_the_leaving_atom": 90}, {"atoms": "Si2–F3", "group": "F", "length_ang": 1.731, "bond_order": 0.47, "charge": -0.67, "hydrogen_bonds_accepted": 0, "angle_from_the_leaving_atom": 92}, {"atoms": "Si2–F5", "group": "F", "length_ang": 1.864, "bond_order": 0.36, "charge": -0.62, "hydrogen_bonds_accepted": 2, "angle_from_the_leaving_atom": 89}, {"atoms": "Si2–F6", "group": "F", "length_ang": 1.734, "bond_order": 0.47, "charge": -0.67, "hydrogen_bonds_accepted": 0, "angle_from_the_leaving_atom": 90}, {"atoms": "Si2–H11", "group": "H", "length_ang": 1.498, "bond_order": 0.78, "charge": -0.29, "angle_from_the_leaving_atom": 175}]}, {"point": "saddle 3", "what": "Between the two ends of its descents, Si2–Si4 breaks.", "unstable_mode_per_cm": "119i", "that_mode_mostly_changes": ["Si2–Si4"], "free_energy_at_25_C_kJ_per_mol": {"ωB97M-V": 59.2, "PBE0-D3(BJ)": 67.9, "r²SCAN-D4": 57.1, "LC-ωPBE-D3(BJ)": 79.5, "CCSD(T)": 75.0, "ωB97M-V in C-PCM": 76.7}, "energy_without_thermal_terms_by_ωB97M-V_kJ_per_mol": -3.1, "centre": "Si2", "centre's_charge": 1.71, "centre's_neighbours": [{"atoms": "Si2–Si4", "group": "SiH₃, which leaves", "length_ang": 3.123, "bond_order": 0.25, "charge": -0.19}, {"atoms": "Si2–F1", "group": "F", "length_ang": 1.658, "bond_order": 0.55, "charge": -0.63, "hydrogen_bonds_accepted": 0, "angle_from_the_leaving_atom": 174}, {"atoms": "Si2–F3", "group": "F", "length_ang": 1.668, "bond_order": 0.55, "charge": -0.62, "hydrogen_bonds_accepted": 0, "angle_from_the_leaving_atom": 86}, {"atoms": "Si2–F5", "group": "F", "length_ang": 1.765, "bond_order": 0.43, "charge": -0.6, "hydrogen_bonds_accepted": 1, "angle_from_the_leaving_atom": 91}, {"atoms": "Si2–F6", "group": "F", "length_ang": 1.691, "bond_order": 0.52, "charge": -0.64, "hydrogen_bonds_accepted": 0, "angle_from_the_leaving_atom": 81}, {"atoms": "Si2–H11", "group": "H", "length_ang": 1.478, "bond_order": 0.8, "charge": -0.26, "angle_from_the_leaving_atom": 72}]}, {"point": "intermediate 3", "what": "an intermediate with the bond broken and a new group on the centre", "molecules": "SiHF₄⁻ + SiH₃⁻ + NH₄⁺ + H₃O⁺ + 2 H₂O", "free_energy_at_25_C_kJ_per_mol": {"ωB97M-V": 33.2, "PBE0-D3(BJ)": 40.5, "r²SCAN-D4": 25.8, "LC-ωPBE-D3(BJ)": 56.9, "CCSD(T)": 43.6, "ωB97M-V in C-PCM": 48.0}, "energy_without_thermal_terms_by_ωB97M-V_kJ_per_mol": -28.6, "centre": "Si2", "centre's_charge": 1.8, "centre's_neighbours": [{"atoms": "Si2–Si4", "group": "SiH₃, which leaves", "length_ang": 5.394, "bond_order": 0, "charge": -0.25}, {"atoms": "Si2–F1", "group": "F", "length_ang": 1.718, "bond_order": 0.49, "charge": -0.63, "hydrogen_bonds_accepted": 1, "angle_from_the_leaving_atom": 104}, {"atoms": "Si2–F3", "group": "F", "length_ang": 1.636, "bond_order": 0.6, "charge": -0.6, "hydrogen_bonds_accepted": 0, "angle_from_the_leaving_atom": 25}, {"atoms": "Si2–F5", "group": "F", "length_ang": 1.652, "bond_order": 0.57, "charge": -0.58, "hydrogen_bonds_accepted": 1, "angle_from_the_leaving_atom": 94}, {"atoms": "Si2–F6", "group": "F", "length_ang": 1.714, "bond_order": 0.5, "charge": -0.62, "hydrogen_bonds_accepted": 1, "angle_from_the_leaving_atom": 74}, {"atoms": "Si2–H11", "group": "H", "length_ang": 1.467, "bond_order": 0.84, "charge": -0.23, "angle_from_the_leaving_atom": 141}]}, {"point": "saddle 4", "what": "Between the two ends of its descents, H18 moves from O10 to O9 and H23 moves from O9 to Si4.", "unstable_mode_per_cm": "716i", "that_mode_mostly_changes": ["O9–H18", "O10–H18", "Si4–H23", "O9–H23"], "free_energy_at_25_C_kJ_per_mol": {"ωB97M-V": 26.8, "PBE0-D3(BJ)": 31.1, "r²SCAN-D4": 13.1, "LC-ωPBE-D3(BJ)": 46.6, "CCSD(T)": 38.2, "ωB97M-V in C-PCM": 39.2}, "energy_without_thermal_terms_by_ωB97M-V_kJ_per_mol": -24.2, "note": "By ωB97M-V, with the thermal terms, it lies under a neighbouring minimum, and so is no barrier from that side.", "centre": "Si2", "centre's_charge": 1.8, "centre's_neighbours": [{"atoms": "Si2–Si4", "group": "SiH₃, which leaves", "length_ang": 5.332, "bond_order": 0, "charge": -0.14}, {"atoms": "Si2–F1", "group": "F", "length_ang": 1.72, "bond_order": 0.49, "charge": -0.63, "hydrogen_bonds_accepted": 1, "angle_from_the_leaving_atom": 102}, {"atoms": "Si2–F3", "group": "F", "length_ang": 1.637, "bond_order": 0.6, "charge": -0.6, "hydrogen_bonds_accepted": 0, "angle_from_the_leaving_atom": 23}, {"atoms": "Si2–F5", "group": "F", "length_ang": 1.649, "bond_order": 0.58, "charge": -0.59, "hydrogen_bonds_accepted": 1, "angle_from_the_leaving_atom": 95}, {"atoms": "Si2–F6", "group": "F", "length_ang": 1.713, "bond_order": 0.5, "charge": -0.62, "hydrogen_bonds_accepted": 1, "angle_from_the_leaving_atom": 76}, {"atoms": "Si2–H11", "group": "H", "length_ang": 1.468, "bond_order": 0.84, "charge": -0.23, "angle_from_the_leaving_atom": 141}], "other_changing_bonds": [{"atoms": "Si4–H23", "length_ang": 2.017, "bond_order": 0.38}, {"atoms": "O9–H18", "length_ang": 1.277, "bond_order": 0.36}, {"atoms": "O9–H23", "length_ang": 1.11, "bond_order": 0.53}, {"atoms": "O10–H18", "length_ang": 1.152, "bond_order": 0.47}]}, {"point": "the products' complex", "molecules": "SiHF₄⁻ + SiH₄ + NH₄⁺ + 3 H₂O", "free_energy_at_25_C_kJ_per_mol": {"ωB97M-V": -144.6, "PBE0-D3(BJ)": -115.5, "r²SCAN-D4": -135.3, "LC-ωPBE-D3(BJ)": -125.6, "CCSD(T)": -142.9, "ωB97M-V in C-PCM": -139.8}, "energy_without_thermal_terms_by_ωB97M-V_kJ_per_mol": -193.8, "centre": "Si2", "centre's_charge": 1.79, "centre's_neighbours": [{"atoms": "Si2–Si4", "group": "SiH₄, which leaves", "length_ang": 4.223, "bond_order": 0, "charge": 0.58}, {"atoms": "Si2–F1", "group": "F", "length_ang": 1.642, "bond_order": 0.59, "charge": -0.6, "hydrogen_bonds_accepted": 0}, {"atoms": "Si2–F3", "group": "F", "length_ang": 1.635, "bond_order": 0.6, "charge": -0.6, "hydrogen_bonds_accepted": 0}, {"atoms": "Si2–F5", "group": "F", "length_ang": 1.718, "bond_order": 0.49, "charge": -0.61, "hydrogen_bonds_accepted": 1}, {"atoms": "Si2–F6", "group": "F", "length_ang": 1.719, "bond_order": 0.49, "charge": -0.62, "hydrogen_bonds_accepted": 1}, {"atoms": "Si2–H11", "group": "H", "length_ang": 1.469, "bond_order": 0.83, "charge": -0.23}]}], "barrier": {"at_25_C_kJ_per_mol": {"ωB97M-V": 61.4, "PBE0-D3(BJ)": 68.6, "r²SCAN-D4": 61.9, "LC-ωPBE-D3(BJ)": 81.1, "CCSD(T)": 75.0, "ωB97M-V in C-PCM": 76.7}, "range_over_the_methods_kJ_per_mol": 19.7, "that_range_as_percent_of_ωB97M-V's_barrier": 32, "by_ωB97M-V_it_runs": "from intermediate 1 to saddle 3", "its_parts_by_ωB97M-V_kJ_per_mol": {"energy_in_a_vacuum": 217.1, "the_continuum": -159.0, "zero_point_energy": 0.9, "thermal_enthalpy": -2.1, "minus_T_times_entropy": 4.5}, "the_same_rise_by_the_structures'_B3LYP-D4_kJ_per_mol": 86.9}, "rates": [{"celsius": 25, "barrier_by_ωB97M-V_kJ_per_mol": 61.4, "log10_of_the_rate_per_second_with_1_mol_per_L_of_etchant_with_its_parts_together": {"ωB97M-V": 2.0, "PBE0-D3(BJ)": 0.8, "r²SCAN-D4": 2.0, "LC-ωPBE-D3(BJ)": -1.4, "CCSD(T)": -0.4, "ωB97M-V in C-PCM": -0.6}}, {"celsius": 80, "barrier_by_ωB97M-V_kJ_per_mol": 69.3, "log10_of_the_rate_per_second_with_1_mol_per_L_of_etchant_with_its_parts_together": {"ωB97M-V": 2.6, "PBE0-D3(BJ)": 1.3, "r²SCAN-D4": 2.9, "LC-ωPBE-D3(BJ)": -0.4, "CCSD(T)": 0.3, "ωB97M-V in C-PCM": 0.0}}], "another_path": {"mechanism": "associative: the centre takes a new group, and the bond breaks afterwards", "points": ["the reactants' complex", "saddle 1", "intermediate 1", "saddle 2", "intermediate 2", {"point": "saddle 5", "what": "Between the two ends of its descents, Si2–Si4 breaks, H21 moves from O8 to Si4 and H25 moves from O10 to O8.", "unstable_mode_per_cm": "136i", "that_mode_mostly_changes": ["Si2–Si4"], "free_energy_at_25_C_kJ_per_mol": {"ωB97M-V": 61.1, "PBE0-D3(BJ)": 70.0, "r²SCAN-D4": 52.6, "LC-ωPBE-D3(BJ)": 81.1, "CCSD(T)": 78.4, "ωB97M-V in C-PCM": 78.4}, "energy_without_thermal_terms_by_ωB97M-V_kJ_per_mol": 2.9, "centre": "Si2", "centre's_charge": 1.69, "centre's_neighbours": [{"atoms": "Si2–Si4", "group": "SiH₃, which leaves", "length_ang": 3.111, "bond_order": 0.27, "charge": -0.2}, {"atoms": "Si2–F1", "group": "F", "length_ang": 1.691, "bond_order": 0.52, "charge": -0.59, "hydrogen_bonds_accepted": 1, "angle_from_the_leaving_atom": 83}, {"atoms": "Si2–F3", "group": "F", "length_ang": 1.71, "bond_order": 0.49, "charge": -0.63, "hydrogen_bonds_accepted": 1, "angle_from_the_leaving_atom": 97}, {"atoms": "Si2–F5", "group": "F", "length_ang": 1.73, "bond_order": 0.47, "charge": -0.61, "hydrogen_bonds_accepted": 1, "angle_from_the_leaving_atom": 75}, {"atoms": "Si2–F6", "group": "F", "length_ang": 1.657, "bond_order": 0.55, "charge": -0.63, "hydrogen_bonds_accepted": 0, "angle_from_the_leaving_atom": 168}, {"atoms": "Si2–H11", "group": "H", "length_ang": 1.476, "bond_order": 0.81, "charge": -0.26, "angle_from_the_leaving_atom": 78}], "other_changing_bonds": [{"atoms": "Si4–H21", "length_ang": 2.32, "bond_order": 0.12}, {"atoms": "O8–H25", "length_ang": 1.376, "bond_order": 0.28}, {"atoms": "O10–H25", "length_ang": 1.09, "bond_order": 0.55}], "other_imaginary_modes_counted_as_real_per_cm": ["47i"]}, "the products' complex"], "barrier_at_25_C_kJ_per_mol": {"ωB97M-V": 63.3, "PBE0-D3(BJ)": 70.7, "r²SCAN-D4": 57.3, "LC-ωPBE-D3(BJ)": 82.6, "CCSD(T)": 78.4, "ωB97M-V in C-PCM": 78.4}}, "net_reaction": {"about": "That bond's reaction with the neutral reagent, between separate molecules in the continuum with no explicit water, each at 1 mol/L but for water, which is pure. Against eight measured equilibria, ωB97M-V's net reactions are 28 kJ/mol (109%) too favourable for the four in which HF replaces a borate's OH, and 6 (47%) off on average for the rest. Against the NBS tables (Wagman et al., J. Phys. Chem. Ref. Data 11, Suppl. 2, 1982), ωB97M-V in SMD hydrates a lone HF 14 kJ/mol (43%) too weakly, and a water 4 kJ/mol (16%) too strongly, which by itself makes the side with HF too high.", "smiles": "F + F[SiH](F)[SiH3] >> F[SiH](F)F + [SiH4]", "free_energy_at_25_C_kJ_per_mol": {"ωB97M-V": -156.7, "PBE0-D3(BJ)": -136.1, "r²SCAN-D4": -154.7, "LC-ωPBE-D3(BJ)": -141.0, "CCSD(T)": -155.5, "ωB97M-V in C-PCM": -158.4}, "energy_without_thermal_terms_by_ωB97M-V_kJ_per_mol": -151.4}, "other_saddles_or_held_points": {"about": "These are the structures' own B3LYP-D4 energies, with no thermal terms, above the reactants' complex. None is on the paths above.", "list": [{"between": ["intermediate 3", "an intermediate with the bond broken and a new group on the centre"], "is_a_saddle": false, "energy_kJ_per_mol": 80.5, "changing_bonds_ang": ["Si–F 3.28"]}, {"between": ["intermediate 1", "an intermediate with the bond broken and a new group on the centre"], "is_a_saddle": true, "energy_kJ_per_mol": 82.9, "changing_bonds_ang": ["Si–Si 3.32"]}]}, "starts_in_the_search": 7819, "series": ["Si–SiH₃, with H or F on the centre, in which what changes is the number of F groups on the centre", "SiHF₂–SiH₃ with each etchant"], "structures_ang": {"the separate cluster": ["F 0.744 1.172 1.769", "Si -0.167 1.025 0.436", "F 0.447 2.118 -0.592", "Si 0.087 -1.126 -0.465", "H -1.520 1.492 0.795", "H -0.664 -1.192 -1.743", "H 1.530 -1.375 -0.700", "H -0.457 -2.113 0.500"], "the reactants' complex": ["F -0.078 1.666 3.216", "Si 0.419 0.596 2.083", "F 1.960 0.358 2.572", "Si -0.800 -1.378 2.360", "F -1.995 0.928 -1.107", "F -2.204 1.108 1.200", "N -0.843 -1.437 -1.698", "O 1.312 -1.121 0.066", "O 2.430 0.791 -1.480", "O 0.132 2.092 -2.195", "H 0.491 1.355 0.830", "H 0.130 -2.469 2.758", "H -1.799 -1.200 3.446", "H -1.502 -1.778 1.120", "H -2.119 1.033 0.168", "H -1.443 -2.246 -1.507", "H -1.368 -0.547 -1.511", "H -0.005 -1.461 -1.069", "H -0.543 -1.466 -2.678", "H 1.830 -0.460 -0.465", "H 2.980 1.413 -0.980", "H 1.936 -1.822 0.304", "H 1.615 1.303 -1.720", "H 0.137 3.029 -1.951", "H -0.673 1.715 -1.760"], "saddle 1": ["F 3.889 0.632 0.637", "Si 2.471 0.240 -0.136", "F 3.110 -0.765 -1.253", "Si 1.324 -0.890 1.559", "F 0.568 -0.235 -1.225", "F 0.707 -0.016 -3.616", "N -1.555 -1.952 -0.816", "O 0.737 2.478 1.803", "O -1.036 1.715 -0.243", "O -3.128 0.033 0.391", "H 2.149 1.544 -0.729", "H 1.951 -0.646 2.883", "H -0.109 -0.521 1.627", "H 1.407 -2.349 1.269", "H 0.660 -0.106 -2.635", "H -1.976 -2.310 -1.680", "H -2.227 -1.309 -0.327", "H -0.694 -1.408 -1.039", "H -1.319 -2.743 -0.207", "H 0.070 2.258 1.116", "H 0.330 2.199 2.636", "H -0.472 1.053 -0.705", "H -1.215 2.407 -0.897", "H -3.198 -0.037 1.355", "H -2.444 0.728 0.232"], "intermediate 1": ["F 2.038 0.185 -1.587", "Si 0.324 0.249 -2.041", "F 0.178 1.651 -1.148", "Si 0.010 -1.776 -0.886", "F -1.364 0.382 -2.492", "F 1.383 0.768 2.746", "N 3.291 0.055 0.870", "O -0.480 1.625 1.548", "O -2.551 -0.030 1.605", "O -3.564 0.269 -0.901", "H 0.722 0.447 -3.451", "H -1.403 -2.235 -0.812", "H 0.524 -1.646 0.506", "H 0.802 -2.856 -1.540", "H -4.101 -0.478 -1.206", "H 2.840 0.119 -0.067", "H 3.619 -0.905 1.025", "H 2.600 0.312 1.608", "H 4.094 0.692 0.911", "H -0.240 1.702 0.603", "H -1.252 0.983 1.579", "H 0.545 1.140 2.212", "H -2.280 -0.953 1.726", "H -2.790 0.289 -1.505", "H -2.945 0.011 0.695"], "saddle 2": ["F 1.932 1.250 2.352", "Si 0.567 0.187 2.486", "F 0.087 0.813 3.982", "Si -0.687 1.574 1.032", "F -0.792 -0.988 2.484", "F 1.234 -0.682 0.528", "N 2.049 0.814 -1.547", "O -0.299 -1.832 -0.964", "O -2.285 -2.121 0.621", "O -0.482 0.068 -2.790", "H 1.445 -0.913 2.953", "H -1.653 0.849 0.152", "H -1.520 2.582 1.764", "H 0.155 2.384 0.098", "H 1.873 0.271 -0.665", "H 1.221 0.686 -2.160", "H 2.890 0.467 -2.020", "H -0.577 -0.201 -3.718", "H 2.167 1.809 -1.331", "H -0.464 -1.155 -1.690", "H -1.166 -1.962 -0.427", "H -1.823 -1.674 1.374", "H -3.044 -1.555 0.412", "H 0.374 -1.371 -0.296", "H -1.202 0.701 -2.630"], "intermediate 2": ["F -1.477 0.370 -0.480", "Si -1.578 -1.478 -0.575", "F -3.152 -1.343 -1.281", "Si -0.531 -1.435 -2.721", "F 0.107 -1.507 0.222", "F -1.594 -3.212 -0.608", "N -0.009 0.036 2.489", "O 0.732 2.766 1.783", "O 2.262 -0.151 -0.524", "O 0.587 1.759 -0.624", "H -2.137 -1.444 0.814", "H -0.278 -0.076 -3.303", "H -1.333 -2.140 -3.775", "H 0.809 -2.108 -2.777", "H 0.085 -0.561 1.638", "H 0.269 1.015 2.279", "H 0.659 2.227 0.270", "H -0.281 1.215 -0.594", "H -0.987 0.023 2.799", "H 0.584 -0.332 3.242", "H 0.107 3.479 1.993", "H 1.568 -0.818 -0.302", "H 2.645 -0.436 -1.369", "H 1.605 3.098 2.049", "H 1.340 1.051 -0.645"], "saddle 3": ["F -1.012 1.348 3.636", "Si -0.651 1.508 2.026", "F -2.205 1.497 1.422", "Si 0.275 2.000 -0.916", "F -0.657 -0.240 1.776", "F -0.661 3.198 2.027", "N -2.098 -0.481 -0.724", "O -0.291 -2.658 -1.394", "O 3.004 -0.318 -0.049", "O 1.045 -1.770 0.654", "H 0.826 1.469 2.005", "H 0.167 3.507 -1.079", "H 1.782 1.946 -0.658", "H 0.331 1.638 -2.400", "H -2.840 -0.276 -1.402", "H -1.572 -1.327 -1.015", "H -1.430 0.333 -0.663", "H 1.853 -1.199 0.339", "H -2.507 -0.623 0.206", "H 2.620 0.546 -0.311", "H 0.148 -2.569 -2.256", "H 3.462 -0.643 -0.842", "H 0.397 -1.152 1.113", "H -0.558 -3.590 -1.332", "H 0.571 -2.143 -0.162"], "intermediate 3": ["F 2.499 -1.911 -0.682", "Si 1.657 -1.898 0.815", "F 0.250 -1.728 -0.003", "Si -3.079 0.406 -0.350", "F 2.396 -0.468 1.185", "F 0.799 -1.822 2.297", "N 1.221 -0.239 -2.584", "O -0.856 0.375 2.628", "O -0.188 1.696 -1.047", "O 0.771 1.758 1.282", "H 2.238 -3.195 1.184", "H -3.500 -0.960 -0.877", "H -3.125 0.030 1.139", "H -4.450 1.071 -0.394", "H 1.778 -0.841 -1.950", "H 0.533 -0.820 -3.077", "H 0.718 0.495 -2.033", "H 0.391 1.784 0.304", "H 1.838 0.205 -3.274", "H 0.063 1.240 1.860", "H -0.397 -0.492 2.607", "H -0.297 2.568 -1.464", "H -1.147 1.329 -0.908", "H -1.664 0.252 2.087", "H 1.554 1.165 1.256"], "saddle 4": ["F 2.482 -1.889 -0.689", "Si 1.662 -1.891 0.823", "F 0.245 -1.696 0.028", "Si -2.988 0.410 -0.404", "F 2.416 -0.474 1.205", "F 0.826 -1.839 2.318", "N 1.174 -0.232 -2.570", "O -0.874 0.324 2.682", "O -0.194 1.688 -0.957", "O 0.757 1.778 1.276", "H 2.239 -3.198 1.159", "H -3.369 -0.901 -1.068", "H -3.125 -0.040 1.049", "H -4.314 1.138 -0.527", "H 1.741 -0.840 -1.950", "H 0.465 -0.804 -3.043", "H 0.697 0.506 -2.003", "H 0.323 1.768 0.209", "H 1.777 0.206 -3.275", "H 0.086 1.272 1.858", "H -0.384 -0.524 2.639", "H -0.310 2.576 -1.336", "H -1.213 1.273 -0.819", "H -1.668 0.185 2.131", "H 1.550 1.205 1.263"], "the products' complex": ["F -1.080 -0.794 1.780", "Si -1.193 -1.286 0.218", "F 0.082 -0.818 -0.692", "Si -2.119 0.573 -3.459", "F -2.006 0.175 -0.177", "F -0.367 -2.738 0.622", "N 0.874 1.430 2.068", "O 2.315 -2.690 1.200", "O -0.651 2.550 -0.040", "O 3.036 -0.048 1.084", "H -2.328 -2.066 -0.292", "H -0.938 1.314 -2.959", "H -3.353 1.098 -2.826", "H -1.975 -0.873 -3.165", "H 1.352 -2.756 1.031", "H 1.189 2.109 2.767", "H 0.218 0.770 2.502", "H -0.164 2.669 -0.869", "H 0.378 1.922 1.288", "H 1.697 0.895 1.690", "H 2.443 -3.072 2.082", "H -1.191 1.744 -0.184", "H -2.218 0.758 -4.930", "H 2.789 -1.007 1.113", "H 3.212 0.138 0.149"], "saddle 5": ["F -1.215 -0.527 0.380", "Si -0.534 -1.052 1.837", "F -0.063 -2.489 1.039", "Si 1.848 0.720 0.904", "F -0.865 0.528 2.459", "F -1.916 -1.710 2.472", "N -1.800 2.422 0.705", "O 1.823 -2.107 -0.840", "O -0.684 0.477 -2.093", "O 0.921 -1.280 -2.979", "H 0.458 -1.274 2.906", "H 1.163 2.029 0.541", "H 3.147 0.957 0.135", "H 2.352 1.086 2.289", "H -2.125 3.281 1.162", "H -0.996 2.637 0.102", "H -2.558 2.033 0.132", "H 0.444 -1.985 -3.451", "H -1.505 1.721 1.419", "H -0.877 0.159 -1.185", "H 1.851 -1.273 -0.283", "H -1.544 0.516 -2.541", "H 0.227 -0.565 -2.690", "H 1.128 -2.609 -0.368", "H 1.321 -1.694 -2.053"]}, "run_times": ["search by a learned potential (OrbMol-v2) plus a model of solvation (25 atoms): 886 s on 32 vCPUs (AMD EPYC).", "convergence of saddles, with the descents to their ends, by B3LYP-D4 in C-PCM water, in PySCF, 7 runs (25 atoms): 436 to 1,956 s each on 8 vCPUs (AMD EPYC, Intel Xeon).", "relaxation of the lowest candidates by B3LYP-D4 in C-PCM water, in PySCF, 6 runs (25 atoms): 116 to 535 s each on 8 vCPUs (AMD EPYC, Intel Xeon).", "vibrations by B3LYP-D4 in C-PCM water, in PySCF, 11 runs (17 to 25 atoms): 161 to 1,141 s each on 16 vCPUs (AMD EPYC, Intel Xeon).", "def2-TZVPD single points in PySCF, in four functionals in SMD water, and in ωB97M-V also in C-PCM and a vacuum, 17 runs (2 to 25 atoms): 11 to 1,084 s each on 4 vCPUs (AMD EPYC, Intel Xeon).", "search by a learned potential (OrbMol-v2) plus a model of solvation, 4 runs (2 to 8 atoms): 11 to 21 s each on 4 vCPUs (AMD EPYC).", "relaxation of the lowest candidates by B3LYP-D4 in C-PCM water, in PySCF, 5 runs (2 to 17 atoms): 12 to 150 s each on 4 vCPUs (AMD EPYC).", "vibrations by B3LYP-D4 in C-PCM water, in PySCF, 4 runs (2 to 8 atoms): 7 to 63 s each on 4 vCPUs (AMD EPYC).", "search by a learned potential (OrbMol-v2) plus a model of solvation (17 atoms): 483 s on 16 vCPUs (AMD EPYC)."]}